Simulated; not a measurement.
{"formula": "Ba6Sc2Al4O15", "space_group": "P2/c", "property": "point defect", "of": {"defect": "Sc on Al's site", "site": ["Al", "4g", 0.2492, 0.2485, 0.0535]}, "method": {"name": "HSE06 supercell at one k-point, with the atoms held where r²SCAN left them after a search in PBEsol, and corrected for its size", "program": "VASP 6.6.1, with our DFT code for the band gap and the permittivities, and pydefect 0.10.1 for the correction"}, "notes": ["VASP then ran HSE06 on five of the defect's structures and on the perfect cell, with the atoms held. Those are the states that were stable in r²SCAN or might become so, with any other spin that lay lowest in PBEsol but that neither of the two could hold, and the hybrid hasn't tested any other charge. The valence-band top is the perfect cell's highest level, moved by r²SCAN's step from its k-point to the true top, and the gap of 5.4 eV is HSE06's by our DFT code.", "An electron that might trap itself beside it wasn't sought.", "The remaining notes are on the crystal's structure and ground state.", "The gap in r²SCAN is typically 20 to 30% too narrow, by our tests."], "caution": "Some of these results are doubtful; see the notes after them.", "structure": {"cell": {"a": 7.756, "b": 5.769, "c": 18.067, "beta": 92.02}, "sites": [["Ba", "2e", 0, 0.2347, 0.25], ["Ba", "2f", 0.5, 0.1926, 0.25], ["Ba", "4g", 0.0276, 0.2475, 0.5884], ["Ba", "4g", 0.4987, 0.2533, 0.5806], ["Sc", "4g", 0.2515, 0.2496, 0.4114], ["Al", "4g", 0.2226, 0.2581, 0.7715], ["Al", "4g", 0.2492, 0.2485, 0.0535], ["O", "2e", 0, 0.7205, 0.25], ["O", "4g", 0.0563, 0.2597, 0.1037], ["O", "4g", 0.2366, 0.0038, 0.4965], ["O", "4g", 0.238, 0.4933, 0.9923], ["O", "4g", 0.2444, 0.023, 0.8347], ["O", "4g", 0.2658, 0.4843, 0.3213], ["O", "4g", 0.3174, 0.1839, 0.6902], ["O", "4g", 0.4674, 0.251, 0.0889]], "relaxed_in": "r²SCAN", "starting_structure": "a guess, made by putting other elements into another crystal's structure, and relaxing or resizing it with learned potentials"}, "values": {"stable_charges": null, "transition_levels": null}, "ground_state": {"method": "r²SCAN", "program": "our DFT code", "energy_above_hull_meV_per_atom": 0, "magnetic_order": "none"}, "notes_on_the_results": {"notes": ["Charges from +2 to −2 were calculated, in a supercell of 108 atoms whose images lie 9.7 Å apart. There, at one mean-value k-point, away from Γ, VASP relaxed 19 defect structures with PBEsol, and then, with r²SCAN, the best at each charge that the defect held. A relaxation stops, often at its first step in the second functional, once it is predicted to gain under 4 meV more in the first or 8 meV in the second, and that gain is counted. One that runs out of steps may have up to 50 meV left. The size correction (after Kumagai and Oba) uses a static permittivity of 15 to 23 by axis. Of two sites it is on the one that is lowest at a charge of 0, by 0.22 eV in PBEsol. Its other charges were started only there, and on another site its levels may differ.", "Its levels in HSE06 aren't settled, since the study in r²SCAN, with self-interaction taken out, traps a hole on it, and the hybrid binds it less than that study does, and by under 0.6 eV if at all, on a structure from that study.", "Counting from the valence-band top, the study from r²SCAN's energies, in the same gap, has (+2/+1) unsettled at 0.09 eV; (+1/0) at 0.60 eV; (0/−1) at 4.75 eV; (−1/−2) at 5.19 eV. That study's energy at a charge of +1 isn't plain r²SCAN's, whose self-interaction tends to spread a carrier. The trapped hole's energy is taken from its orbital, as calculated in the same structure without that carrier. Not all of that study's levels are settled.", "These further numbers aren't settled. By HSE06's own states, at +2, +1, 0, −1 and −2, the metastable (+1/0) lies 0.16 eV above the valence-band top, (+2/0) lies 0.42 eV above the valence-band top, (0/−1) lies 0.59 eV below the conduction-band bottom and (−1/−2) lies 0.17 eV below the conduction-band bottom."], "on_the_method": {"known_error": "This sort of defect wasn't checked systematically, but donors' levels deeper than 0.1 eV were 0.3 eV from measured ones on average, and anion vacancies' 0.5 eV."}}, "run_times": {"this_property": ["Our DFT code, r²SCAN single point (54 atoms, 12 k-points): 7 s on 16 vCPUs (AMD EPYC).", "Our DFT code, HSE06 single point with band energies (54 atoms, 8 k-points, bands at 1 k-point): 4.2 min on 32 vCPUs (Intel Xeon).", "Our DFT code, r²SCAN single point with band energies (54 atoms, 30 k-points, bands at 4 k-points): 17 s on 16 vCPUs (Intel Xeon).", "Our DFT code, r²SCAN DFPT Γ-point phonons, permittivity and Born charges with their ground state (54 atoms, 12 k-points, further k-points of its own for the field's response): 2.6 min on 16 vCPUs (AMD EPYC).", "pydefect, finite-size charge corrections, 28 runs: 2 to 9 s each on 4 vCPUs, summing to 1.7 min.", "Its runs, timed or not, include those on the perfect crystal, and the semilocal search for the defect's structures."]}}